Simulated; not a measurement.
{"formula": "ScAu", "space_group": "Pnma", "property": "optical response and colour of a metal", "method": {"name": "r²SCAN", "program": "dft", "known_error": "In our tests on 21 metals, its reflectance near 633 nm missed the measured one by 4 percentage points in the median, but by 19 to 28 in copper, TiN and AuAl₂, and in an earlier test by 38 in VN."}, "notes": ["The spectrum is that of independent particles, without local fields or spin–orbit coupling. The free electrons' damping isn't calculated, but taken as 0.1 eV. The transitions between bands are smeared by 0.1 eV, and their lifetimes, which would smooth peaks and dips, are left out.", "A reflectance is a flat surface's at normal incidence, and the colour is that of its mirror reflection in daylight. They and ε are means over polarisations. The film is free-standing and has that mean ε, and the sunlight is AM1.5G. The sphere is far smaller than the wavelength, and a value for a range is a mean over photon energy. The dip is the lowest clear local minimum from 390 to 750 nm, and its place is only rough.", "r²SCAN puts the filled d bands of Au too high, so any transitions from them begin too low, in a true metal by some tenths of an eV.", "The lowest plasmon is taken as the first energy at which ε₁ rises through zero with an ε₂ under 2, or under 5 if that zero is sharp. The strongest peak of energy loss can lie far higher. Over 8 eV ε₁ often grazes zero, so the plasmon can be many eV wide, and another zero could have counted. Its energy hasn't been tested against measurement."], "caution": "The crystal's structure or ground state is in some doubt; see the notes after the results.", "structure": {"cell": {"a": 6.553, "b": 4.562, "c": 5.364}, "sites": [["Sc", "4c", 0.1867, 0.25, 0.1574], ["Au", "4c", 0.0387, 0.25, 0.6635]], "relaxed_in": "r²SCAN", "starting_structure": "a calculated one from the Alexandria database"}, "values": {"unscreened_plasma_energy_of_free_electrons_eV": 2.96, "least_unscreened_plasma_energy_over_polarisations_eV": 2.41, "polarisation_of_plasmon_and_onset": "along a", "lowest_plasmon_eV": 11.89, "interband_onset_eV": null, "reflectance_percent": {"450 nm": 40, "550 nm": 49, "633 nm": 52, "650 nm": 53}, "permittivity_at_633_nm": {"ε1": -2.8, "ε2": 15}, "dip_in_reflectance": {"wavelength_nm": 460, "reflectance_percent": 40}, "interband_ε2": {"0.5 eV": 67, "0.75 eV": 46, "1 eV": 32, "1.25 eV": 25, "1.5 eV": 20, "2 eV": 14, "3 eV": 11, "5 eV": 7.1}, "plasmonic_quality_−ε1/ε2_at_633_nm": 0.19, "colour_CIELAB": {"L*": 75, "a*": 1, "b*": 9, "C*": 9}, "sunlight_absorbed_by_an_opaque_piece_percent": 44, "daylight_through_a_10_nm_film_percent": 36, "width_of_hyperbolic_range_eV": 0.0, "absorption_of_a_small_sphere_in_water_um2_per_um3": {"400 to 700 nm": 20, "700 to 1350 nm": 6.3}, "mean_interband_ε2_from_800_to_2500_nm": 36}, "ground_state": {"method": "r²SCAN", "program": "dft", "energy_above_hull_meV_per_atom": 8, "magnetic_order": "none"}, "notes_on_the_results": {"notes": ["The free electrons' plasma energy is 2.96 eV (3.4 along a, 3.0 along b and 2.4 along c). The plasmon is given for light polarised along a, where the crystal conducts best. That polarisation's ε₁ first rises through zero at 2.76 eV, but with an ε₂ of 10 that is too damped to count as a plasmon. The lowest zero that is sharp, or has little loss, is the plasmon at 11.89 eV.", "Up to 8 eV, the mean ε₂ of the transitions between bands has a local peak of 10 at 5.9 eV. For light polarised along a, the ε₂ of the transitions between bands is already over 1 at 0.3 eV, the lowest energy that is looked at, so no onset is given. A clear window, in which it stays under 1 just above the plasmon, is looked for only where the plasmon lies under 5 eV.", "At 633 nm, by axis, ε is −3.9 + 14i along a, −0.06 + 12i along b and −4.6 + 19i along c. Depending on the polarisation, it reflects 54% along a, 45% along b and 58% along c, a contrast of 13 points.", "Between 0.5 and 5 eV, a small sphere of it in water absorbs with its most prominent peak at 3.60 eV, where its cross-section for each volume is 56 μm² per μm³ and ε is −1.7 + 5.1i for the polarisation that absorbs most. The sphere's plasmon needs ε₁ near −3.5 and a small ε₂.", "From 0.39 eV to 1.19 eV, ε₁ is negative for one polarisation and positive for another, and that is the widest of several such stretches. But to count as hyperbolic it has to be larger in size than ε₂ in both, and no such range is 0.05 eV wide. Within that stretch it comes nearest at 0.52 eV, where ε is −63 + 112i along a, −19 + 51i along b and 20 + 50i along c.", "The remaining notes are on the crystal's structure and ground state.", "The crystal lies 8 meV per atom above another structure of this formula, one built by analogy with a form of YAu, in space group Cmcm.", "Spin–orbit coupling takes the ground state's density of states at the Fermi level from 0.89 to 0.70 per eV per atom. So large a change may come from a sharp peak, and is then unreliable."]}, "run_times": {"this_property": ["r²SCAN single point with independent-particle optics (8 atoms, 360 k-points, 180-point k-mesh for the optics, 129 bands, k·p interpolation between the k-points): 82 s on 4 vCPUs (Intel Xeon)."]}}